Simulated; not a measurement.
{"formula": "C9H13N5O6", "space_group": "P-1", "property": "Bader charges", "method": {"name": "r²SCAN+rVV10, with Bader's analysis of the density", "program": "our DFT code", "known_error": "In our tests on over 100 crystals, our DFT code's and VASP's mean charges of an element differed by 0.01 e in the median, and by about 0.3 e at most, in perchlorates, where our DFT code's match a calculation with all the electrons."}, "notes": ["Sites are numbered by element in the order of the structure's list, and are given only where an element's atoms differ by 0.05 e or more.", "A Bader charge is not an oxidation state: in a salt it's usually smaller, and in an alloy it also counts how the atoms share the space.", "Our own script averages the atoms' charges, and gives any maximum of the density on a bond between two like atoms of a non-metal or metalloid to those atoms.", "The remaining notes are on the crystal's structure and ground state.", "In a crystal of molecules, the gap in r²SCAN+rVV10 was typically 35 to 45% narrower than by G₀W₀ in our tests."], "structure": {"cell": {"a": 6.806, "b": 8.094, "c": 11.496, "alpha": 111.8, "beta": 91.27, "gamma": 103.98}, "sites": [["C", "2i", 0.0209, 0.2099, 0.2941], ["C", "2i", 0.0904, 0.4736, 0.2413], ["C", "2i", 0.0875, 0.9891, 0.7458], ["C", "2i", 0.1311, 0.3177, 0.4138], ["C", "2i", 0.1989, 0.5864, 0.3579], ["C", "2i", 0.2235, 0.5085, 0.4469], ["C", "2i", 0.2923, 0.7874, 0.384], ["C", "2i", 0.3372, 0.6237, 0.57], ["C", "2i", 0.4694, 0.5757, 0.8524], ["H", "2i", 0.023, 0.0494, 0.6892], ["H", "2i", 0.0734, 0.789, 0.8757], ["H", "2i", 0.0681, 0.5224, 0.1676], ["H", "2i", 0.08, 0.0653, 0.8455], ["H", "2i", 0.2277, 0.3231, 0.571], ["H", "2i", 0.2491, 1.0067, 0.7328], ["H", "2i", 0.228, 0.8194, 0.3096], ["H", "2i", 0.2581, 0.8774, 0.474], ["H", "2i", 0.3558, 0.1725, 0.0251], ["H", "2i", 0.4061, 0.3488, 0.9659], ["H", "2i", 0.4116, 0.7687, 0.5903], ["H", "2i", 0.4582, 0.2487, 0.6901], ["H", "2i", 0.482, 0.2043, 0.2107], ["O", "2i", 0.1401, 0.232, 0.4918], ["O", "2i", 0.1658, 0.7031, 0.0569], ["O", "2i", 0.2244, 0.9415, 1.0063], ["O", "2i", 0.3835, 0.9595, 0.1784], ["O", "2i", 0.3853, 0.4103, 0.8267], ["O", "2i", 0.492, 0.1707, 0.6094], ["N", "2i", 0.0086, 0.2928, 0.2135], ["N", "2i", 0.258, 0.8653, 0.0816], ["N", "2i", 0.3507, 0.5505, 0.6517], ["N", "2i", 0.4169, 0.3075, 0.0392], ["N", "2i", 0.4536, 0.656, 0.7654]], "relaxed_in": "r²SCAN+rVV10", "starting_structure": "a measured one from the Crystallography Open Database"}, "values": {"mean_charges_e": {"C": 0.54, "H": 0.3, "O": -0.89, "N": -0.69}, "charges_of_unlike_sites_e": {"C1": 0.53, "C2": 0.46, "C3": -0.01, "C4": 0.65, "C5": 0.03, "C6": 0.0, "C7": 0.54, "C8": 0.61, "C9": 2.01, "H1": 0.08, "H2": 0.55, "H3": 0.17, "H4": 0.06, "H5": 0.64, "H6": 0.08, "H7": 0.05, "H8": 0.07, "H9": 0.5, "H10": 0.52, "H11": 0.11, "H12": 0.61, "H13": 0.51, "O1": -1.19, "O2": -0.52, "O3": -0.64, "O4": -0.57, "O5": -1.27, "O6": -1.15, "N1": -1.39, "N2": 0.89, "N3": -0.78, "N4": -1.35, "N5": -0.82}, "mean_basin_volumes_Å3": {"C": 8.0, "H": 4.1, "O": 16.3, "N": 11.6}}, "ground_state": {"method": "r²SCAN+rVV10", "program": "our DFT code", "energy_above_hull_meV_per_atom": 307, "magnetic_order": "none"}, "notes_on_the_results": {"notes": ["The remaining notes are on the crystal's structure and ground state.", "Its volume ends 7% smaller than in the measured structure from which it began. The calculation leaves out thermal and zero-point expansion."]}, "run_times": {"this_property": ["Our DFT code, r²SCAN+rVV10 single point with Bader charges (66 atoms, 72 k-points): 52 s on 16 vCPUs (Intel Xeon)."]}}